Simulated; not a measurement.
{"formula": "VBO3", "space_group": "R-3c", "property": "the band gap in LAK, TASK, mTASK or HLE17, semilocal stand-ins for a hybrid", "method": {"name": "a meta-GGA made for gaps, starting from the crystal as relaxed in r²SCAN+U (U = 1 eV on V)", "program": "VASP 6.6.1", "settings": {"functional": "TASK"}, "run_in": "TASK", "in_general": "Each meta-GGA is self-consistent on the ground state's structure and magnetic order, without spin–orbit coupling. Against measured gaps, our mean signed errors for s–p semiconductors and for insulators over 4.5 eV were: TASK +0.1 and −0.5 eV, mTASK +0.4 and +0.5, LAK −0.2 and −2.4, HLE17 −0.3 and −1.7, and r²SCAN −0.6 and −2.5. All were low for oxides with empty d shells, and TASK averaged −0.7 in oxides and fluorides. VASP gives the levels, and our own scripts find the band edges. Any check in GPAW calls Libxc through a wrapper of our own for LAK and HLE17, and makes some of its PAW files afresh."}, "values": {"band_gap_in_TASK_in_eV": 0, "excess_of_the_least_direct_gap_over_the_band_gap_in_TASK_in_eV": null}, "structure": {"cell": {"a": 4.628, "c": 14.55}, "sites": [["V", "6b", 0, 0, 0], ["B", "6a", 0, 0, 0.25], ["O", "18e", 0.2976, 0, 0.25]], "relaxed_in": "r²SCAN+U (U = 1 eV on V)", "starting_structure": "a measured one from the Crystallography Open Database"}, "notes_on_the_results": {"notes": ["Band gap in TASK, by VASP, on the structure and in the magnetic order that r²SCAN+U gave: none, or under 0.05 eV, as the valence and conduction bands touch or nearly do. It is a half-metal, with a gap of 5.39 eV in the minority spin. It keeps the ground state's symmetry and order of moments, so a gapped state with the orbitals or the charges ordered otherwise would be missed. It has no U, but was started by a run in r²SCAN with one, in the ground state's filling of the d orbitals, and kept that filling.", "Band gap in r²SCAN+U itself, by our DFT code in the ground state: 1.13 eV, indirect, from a point near k = (0, 0.28, 0.75) to Γ. Here k is in the reciprocal axes of the conventional cell.", "Moments within atomic spheres in TASK: V 1.69 μB (r²SCAN+U has 1.61)."]}, "run_times": {"this_calculation": ["VASP, TASK ground state and band-edge search, including its r²SCAN+U start (10 atoms, 100 k-points, spin-polarised): 19 min on 16 vCPUs (Intel Xeon)."]}}